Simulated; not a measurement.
{"formula": "Hf4SiTe5", "space_group": "C2/m", "property": "relaxed structure and formation energy", "method": {"name": "r²SCAN+rVV10", "program": "dft"}, "notes": ["A learned potential took the relaxation's first steps, and DFT finished it. No distortion of lower symmetry was looked for, except any that an order of spins or orbitals brings, so the crystal may be unstable against one.", "The values with spin–orbit coupling rest on a further run, with no atom moved. All the others leave it out.", "The hull is built from a list of measured and predicted phases of these elements, in the same method. Most of those were relaxed by a learned potential and then loosely by DFT, which in a few left the potential's cell as it was.", "In our tests the cohesive energies of 22 transition metals missed by 0.4 eV per atom on average, and a compound carries its elements' errors in proportion.", "The states at the Fermi level are averaged over about 0.1 eV.", "A label such as Hf1 counts that element's sites, in the structure's order.", "The formation energy is relative to hcp Hf, diamond Si and trigonal Te.", "Our list of phases has no other structure of this formula, so none was compared."], "values": {"formation_energy_eV_per_atom": -0.878, "energy_above_hull_meV_per_atom": 74, "cohesive_energy_eV_per_atom": 5.29, "band_gap_eV": 0.0, "states_at_fermi_level_per_eV_per_atom": 0.4, "unenhanced_sommerfeld_coefficient_mJ_per_K2_per_mol_of_atoms": 0.93, "density_g_per_cm3": 8.67, "volume_Å3_per_atom": 26.44, "magnetic_order": "none", "formation_energy_with_spin_orbit_eV_per_atom": -0.874, "band_gap_with_spin_orbit_eV": 0.0, "states_at_fermi_level_with_spin_orbit_per_eV_per_atom": 0.42, "dimensions_of_bonding": 3, "is_polar": false, "nearest_neighbours_Å": {"Hf–Si": 2.61, "Hf–Te": 2.85}, "neighbours": {"Hf1": "1 Si at 2.61 Å, 5 Te (2 at 2.85, 2 at 2.89 and 1 at 3.00 Å) and 4 Hf (2 at 3.70 and 2 at 3.73 Å)", "Hf2": "2 Si at 2.65 Å, 4 Te (1 at 2.85, 1 at 2.92 and 2 at 2.94 Å) and 5 Hf (1 at 3.60, 2 at 3.70 and 2 at 3.73 Å)", "Si": "6 Hf (2 at 2.61 and 4 at 2.65 Å) [octahedron, angles 86 to 94°]", "Te1": "4 Hf at 2.94 Å", "Te2": "4 Hf (2 at 2.89, 1 at 2.92 and 1 at 3.00 Å)", "Te3": "3 Hf at 2.85 Å"}, "shortest_distances_of_other_pairs_Å": {"Si–Si": 3.88}, "lowest_mixture_of_other_formulas": [{"formula": "HfTe2", "space_group": "P-3m1", "share_of_atoms": 0.75, "formation_energy_eV_per_atom": -0.981, "structure_is_from": "the Materials Project"}, {"formula": "Hf3Si2", "space_group": "P4/mbm", "share_of_atoms": 0.25, "formation_energy_eV_per_atom": -0.864, "structure_is_from": "the Materials Project"}], "energy_above_that_mixture_meV_per_atom": 74}, "structure": {"cell": {"a": 17.376, "b": 3.884, "c": 8.018, "beta": 102.21}, "sites": [["Hf", "4i", 0.1537, 0, 0.0738], ["Hf", "4i", 0.5003, 0, 0.2243], ["Si", "2a", 0, 0, 0], ["Te", "2c", 0, 0, 0.5], ["Te", "4i", 0.3295, 0, 0.1838], ["Te", "4i", 0.3332, 0, 0.6612]], "relaxed_in": "r²SCAN+rVV10", "before_relaxation": {"source": "a calculated one from the Alexandria database", "space_group": "C2/m", "cell": {"a": 17.49, "b": 3.882, "c": 8.092, "beta": 101.93}, "sites": [["Hf", "4i", 0.1526, 0, 0.072], ["Hf", "4i", 0.4997, 0, 0.223], ["Si", "2a", 0, 0, 0], ["Te", "2c", 0, 0, 0.5], ["Te", "4i", 0.3288, 0, 0.1849], ["Te", "4i", 0.3337, 0, 0.6622]]}}, "notes_on_the_results": {"notes": ["Through its 5 Te, Hf1 shares edges with 4 Hf, and corners with 5 Hf (Hf–Te–Hf 80 to 170°). Through its 4 Te, Hf2 shares an edge with 1 Hf, and corners with 9 Hf (Hf–Te–Hf 80 to 180°). That count leaves out Si.", "No lower state came from starting with parallel spins."], "on_the_method": {"known_error": "On compounds with a large volume per atom in our tests, it missed measured formation enthalpies by 0.06 eV per atom and volumes by 1.7% on average. Its competing phases and elements may have used any of our builds. Put on one zero, their energies agreed within 0.13 meV per atom in nine of ten, but about one magnetic run in fifty ended in another state."}}, "run_times": {"relaxation_and_ground_state": ["The learned potential PET-MAD, first guess at the structure, which DFT may not use (10 atoms): 11 s on 4 vCPUs (Intel Xeon).", "r²SCAN+rVV10 single point, 2 runs (10 atoms): 22 s (36 k-points, spin-polarised) and 26 s (144 k-points, light settings) on 4 vCPUs (Intel Xeon).", "r²SCAN+rVV10 single point, 3 runs (10 atoms): from 17 s (405 k-points) to 22 s (144 k-points, spin-polarised, light settings) on 16 vCPUs (Intel Xeon), summing to 57 s.", "r²SCAN+rVV10 relaxation, 2 runs (10 atoms, 5 steps): 17 s (160 k-points) and 65 s (405 k-points) on 16 vCPUs (Intel Xeon).", "r²SCAN+rVV10 single point with band energies (10 atoms, 200 k-points, bands at 239 k-points): 27 s on 16 vCPUs (Intel Xeon).", "r²SCAN+rVV10 single point with density of states (10 atoms, 80 k-points, 640-point k-mesh for the density of states): 22 s on 16 vCPUs (Intel Xeon).", "r²SCAN+rVV10+SOC single point with density of states (10 atoms, 80 k-points, 640-point k-mesh for the density of states): 2.4 min on 16 vCPUs (Intel Xeon).", "Together these used 92 vCPU-minutes."]}}